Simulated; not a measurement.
{"formula": "BiSb3Te6", "space_group": "P2_1/m", "property": "band gap under pressure", "method": {"name": "r²SCAN+rVV10, from cells of slightly less and more volume with the shape and atoms relaxed, at 0 K", "program": "dft", "known_error": "In our tests of r²SCAN on nine mostly stiff crystals without moments, the gap's dE/d ln V was on average 1.0 eV from the measured one and its dE/dP 7 meV per GPa, though a soft crystal's error per GPa can be many times that."}, "notes": ["The remaining notes are on the crystal's structure and ground state.", "Without spin–orbit coupling, the gap in r²SCAN+rVV10 of a compound of Pb, Bi or Po can be far wider than the real one, as it is in PbTe and Bi₂Te₃.", "With spin–orbit coupling a gap in r²SCAN+rVV10 is usually too narrow, so it needn't be nearer the real one than the gap without."], "caution": "Some of these results are doubtful; see the notes after them.", "values": {"gap_slope_with_pressure_meV_per_GPa": null, "gap_slope_with_log_volume_eV": null, "least_direct_gap_slope_with_log_volume_eV": -0.75, "hydrostatic_bulk_modulus_GPa": 22.2}, "measured": ["Measured on Bi0.5Sb1.5Te3 (alloy, R-3m): bulk modulus 43.7 GPa (initial sample before powdering, 4 mass% excess Te, ultrasonic).", "Measured on Bi(SbTe2)3 (alloy, R-3m): bulk modulus 39 GPa (ultrasonic pulse-echo)."], "structure": {"cell": {"a": 12.607, "b": 4.279, "c": 13.454, "beta": 106.85}, "sites": [["Bi", "2e", 0.1698, 0.25, 0.4765], ["Sb", "2e", 0.3565, 0.25, 0.9419], ["Sb", "2e", 0.5819, 0.25, 0.6393], ["Sb", "2e", 0.9349, 0.25, 0.1613], ["Te", "2e", 0.1313, 0.25, 0.9904], ["Te", "2e", 0.2493, 0.25, 0.2864], ["Te", "2e", 0.5726, 0.25, 0.8914], ["Te", "2e", 0.6163, 0.25, 0.4386], ["Te", "2e", 0.7408, 0.25, 0.226], ["Te", "2e", 0.9927, 0.25, 0.6297]], "relaxed_in": "r²SCAN+rVV10", "starting_structure": "a calculated one from the Alexandria database"}, "ground_state": {"method": "r²SCAN+rVV10", "program": "dft", "energy_above_hull_meV_per_atom": 38, "band_gap_eV": 0.42, "band_gap_with_spin_orbit_eV": 0.0, "magnetic_order": "none"}, "notes_on_the_results": {"notes": ["With 2% less and more volume (steps of 0.02 in ln V), and the shape and atoms relaxed, the pressure changes by +0.48 and −0.41 GPa, which is a bulk modulus of 22.2 GPa. Each 1% of volume changes a by −0.06%, b by 0.18% and c by 0.72%, and the angles too.", "The r²SCAN+rVV10 gap changes by +7 meV when squeezed and by +3 meV when stretched. Those make no single slope. The squeezed side alone gives a dE/d ln V of −0.33 eV and the stretched side 0.13, and neither counts as a result.", "The least direct gap changes by +12 meV when squeezed and by −18 meV when stretched, so its dE/d ln V is −0.75 eV and its dE/dP is 33.9 meV per GPa.", "A slope of under 1 eV in the volume is within the method's error, so even its sign is unsure.", "Spin–orbit coupling closes the gap in r²SCAN+rVV10, so these values, which leave it out, may be far off.", "The remaining notes are on the crystal's structure and ground state.", "The crystal lies 38 meV per atom above another structure of this formula, one from the Materials Project in space group Cm."]}, "run_times": {"this_property": ["r²SCAN+rVV10 relaxation in a fixed cell, 7 runs (20 atoms, 56 k-points): from 36 s (5 steps) to 86 s (6 steps) on 16 vCPUs (AMD EPYC), summing to 7.7 min.", "r²SCAN+rVV10 single point with band energies, 3 runs (20 atoms): from 24 s (36 k-points, bands at 54 k-points) to 28 s (32 k-points, bands at 55 k-points) on 16 vCPUs (AMD EPYC), summing to 79 s.", "Together these used 2.4 vCPU-hours."]}}